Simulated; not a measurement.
{"formula": "Sr3(BO3)P", "space_group": "P6_3/mmc", "property": "point defect", "of": {"defect": "B vacancy"}, "method": {"name": "HSE06 supercell at one k-point, with the atoms held where r²SCAN left them after a search in PBEsol, and corrected for its size", "program": "VASP 6.6.1, with our DFT code for the band gap and the permittivities, and pydefect 0.10.1 for the correction", "known_error": "This sort of defect wasn't checked systematically, but donors' levels deeper than 0.1 eV were 0.3 eV from measured ones on average, and anion vacancies' 0.5 eV."}, "notes": ["Charges from +1 to −3 were calculated, in a supercell of 64 atoms whose images lie 10.5 Å apart. There, at one mean-value k-point, away from Γ, VASP relaxed 29 defect structures with PBEsol, and then, with r²SCAN, the best at each charge that the defect held. A relaxation stops, often at its first step in the second functional, once it is predicted to gain under 4 meV more in the first or 8 meV in the second, and that gain is counted. One that runs out of steps may have up to 50 meV left. The size correction (after Kumagai and Oba) uses a static permittivity of 10.5 to 12.6 by axis.", "At a charge of −1 or above, the vacancy's holes can bond the anions around it in many ways. So further starting structures brought those anions together, or moved one towards the empty site. The most promising new structures, if any, were also relaxed in r²SCAN, and count where it finds them clearly lower. A still lower one isn't ruled out.", "Only the nearest neighbours are listed, so longer bonds may be left out.", "The remaining notes are on the crystal's structure and ground state.", "The gap in r²SCAN is typically 20 to 30% too narrow, by our tests."], "caution": "Some of these results are doubtful; see the notes after them.", "values": {"host_band_gap_eV": 2.91, "stable_charges": [1, -1, -2, -3], "further_charges_may_be_stable": true, "transition_levels": [{"charges": "+1/-1", "above_valence_band_eV": 0.45, "below_conduction_band_eV": 2.46}, {"charges": "-1/-2", "above_valence_band_eV": 1.28, "below_conduction_band_eV": 1.63}, {"charges": "-2/-3", "above_valence_band_eV": 1.48, "below_conduction_band_eV": 1.43}]}, "structure": {"cell": {"a": 5.262, "c": 12.742}, "sites": [["Sr", "2b", 0, 0, 0.25], ["Sr", "4f", "1/3", "2/3", 0.6009], ["B", "2c", "1/3", "2/3", 0.25], ["P", "2a", 0, 0, 0], ["O", "6h", 0.4845, 0.969, 0.25]], "relaxed_in": "r²SCAN", "starting_structure": "a measured one from the Crystallography Open Database"}, "ground_state": {"method": "r²SCAN", "program": "our DFT code", "energy_above_hull_meV_per_atom": 0, "magnetic_order": "none"}, "notes_on_the_results": {"notes": ["VASP then ran HSE06 on five of the defect's structures and on the perfect cell, with the atoms held. Those are the states that were stable in r²SCAN or might become so, and the hybrid hasn't tested any other charge. The valence-band top is the perfect cell's highest level, moved by r²SCAN's step from its k-point to the true top, and the gap of 2.9 eV is HSE06's by our DFT code.", "A hybrid can put a charge's structures and spins in another order than r²SCAN does, and tends to favour bonds between anions. So any other one that r²SCAN had relaxed was to be repeated too, if by r²SCAN's differences of energy it would come within 0.2 eV of being stable in HSE06, or within 0.8 eV where it has more such bonds than r²SCAN's choice. That added one run, at a charge of −1. For the charge of −1, a state with one more such bond and no unpaired electron lies 0.15 eV below the first one that HSE06 ran, and takes its place. r²SCAN had put it 0.18 eV above its own choice.", "As the Fermi level rises through the gap, the defect's charge goes from +1 to −1, then −2, then −3. (+1/−1) lies 0.45 eV above the valence-band top and 2.46 eV below the conduction-band bottom. It takes more than one electron at once (negative U), and there the charge 0 lies 0.33 eV higher. (−1/−2) lies 1.28 eV above the valence-band top and 1.63 eV below the conduction-band bottom. (−2/−3) lies 1.48 eV above the valence-band top and 1.43 eV below the conduction-band bottom.", "Counting from the valence-band top, the study from r²SCAN's energies, in the same gap, has (+1/−1) at 0.24 eV; (−1/−2) at 1.13 eV; (−2/−3) at 1.62 eV.", "At a charge of −3, its 3 nearest O (at first 1.38 Å away) move about 0.3 Å outwards. At a charge of −2, with one unpaired electron and 68% of the atoms' spin on one O, its 3 nearest O (at first 1.38 Å away) move about 0.2 Å outwards. At a charge of −1, its 3 nearest O (at first 1.38 Å away) move by up to 0.4 Å outwards and 0.2 Å inwards, and two O have formed a bond of 1.49 Å. At a charge of +1, one O atom nearby moves 1.2 Å, into the empty site, and then has 2 O at 1.44 Å.", "At a charge of 0, HSE06 leaves a force of 0.7 eV/Å, net of any in the perfect cell, on an atom of a localised state that misses being stable by 0.33 eV, so that state might gain up to some tenths of an eV by relaxing.", "The study in r²SCAN has these doubts, which the hybrid hasn't tested. With the Fermi level at the valence-band top, P on B's site and a distant vacancy of P together may cost less, so there this vacancy may turn into such a pair.", "The charge −2 is stable by only 0.10 eV, which is within this method's error, so it may not be stable at all. HSE06 often makes so wide a gap too narrow, by a few tenths of an eV or, in the widest, by over 2 eV, so levels may lie further from one edge or both than is given, and one just inside the true gap may be missed."]}, "run_times": {"this_property": ["Our DFT code, r²SCAN single point (16 atoms, 50 k-points): 11 s on 4 vCPUs (AMD EPYC).", "Our DFT code, HSE06 single point with band energies (16 atoms, 50 k-points, bands at 2 k-points): 55 s on 16 vCPUs (AMD EPYC).", "Our DFT code, r²SCAN single point with band energies (16 atoms, 108 k-points, bands at 4 k-points): 12 s on 4 vCPUs (AMD EPYC).", "Our DFT code, r²SCAN DFPT Γ-point phonons, permittivity and Born charges with their ground state (16 atoms, 75 k-points, further k-points of its own for the field's response): 39 s on 16 vCPUs (AMD EPYC).", "pydefect, finite-size charge corrections, 35 runs: 2 to 4 s each on 4 vCPUs, summing to 83 s.", "Its runs, timed or not, include those on the perfect crystal, and the semilocal search for the defect's structures."]}}